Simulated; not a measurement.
{"formula": "IrPtSi", "space_group": "F-43m", "property": "relaxed structure and formation energy", "method": {"name": "r²SCAN", "program": "our DFT code", "known_error": "On alloys and other crystals with few anions or none in our tests, it missed measured formation enthalpies by 0.05 eV per atom and volumes by 1.5% on average. Its competing phases and elements may have used any of our builds. Put on one zero, their energies agreed within 0.13 meV per atom in nine of ten, but about one magnetic run in fifty ended in another state."}, "notes": ["A learned potential took the relaxation's first steps, and DFT finished it. No distortion of lower symmetry was looked for, except any that an order of spins or orbitals brings, so the crystal may be unstable against one.", "The values with spin–orbit coupling rest on a further run, with no atom moved. All the others leave it out. In our tests on six compounds, our DFT code and VASP differed by 0.01 eV per atom on average in the coupling's effect on the formation energy.", "The hull is built from a list of measured and predicted phases of these elements, in the same method. Most of those were relaxed by a learned potential and then loosely by DFT, which in a few left the potential's cell as it was.", "In our tests the cohesive energies of 22 transition metals missed by 0.4 eV per atom on average, and a compound carries its elements' errors in proportion.", "The states at the Fermi level are averaged over about 0.1 eV.", "The formation energy is relative to fcc Ir, fcc Pt and diamond Si.", "Our list of phases has no other structure of this formula, so none was compared."], "structure": {"cell": {"a": 5.637}, "sites": [["Ir", "4a", 0, 0, 0], ["Pt", "4b", 0.5, 0.5, 0.5], ["Si", "4c", 0.25, 0.25, 0.25]], "relaxed_in": "r²SCAN", "before_relaxation": {"source": "a calculated one from the Open Quantum Materials Database", "space_group": "F-43m", "cell": {"a": 5.683}, "sites": [["Ir", "4a", 0, 0, 0], ["Pt", "4b", 0.5, 0.5, 0.5], ["Si", "4c", 0.25, 0.25, 0.25]]}}, "values": {"formation_energy_eV_per_atom": -0.736, "energy_above_hull_meV_per_atom": 0, "cohesive_energy_eV_per_atom": 6.56, "band_gap_eV": 0.0, "states_at_fermi_level_per_eV_per_atom": 0.28, "unenhanced_sommerfeld_coefficient_mJ_per_K2_per_mol_of_atoms": 0.66, "density_g_per_cm3": 15.4, "volume_Å3_per_atom": 14.93, "magnetic_order": "none", "formation_energy_with_spin_orbit_eV_per_atom": -0.7, "band_gap_with_spin_orbit_eV": 0.0, "states_at_fermi_level_with_spin_orbit_per_eV_per_atom": 0.29, "dimensions_of_bonding": 3, "is_polar": false, "nearest_neighbours_Å": {"Ir–Si": 2.44, "Pt–Si": 2.44}, "neighbours": {"Ir": "4 Si at 2.44 Å and 6 Pt at 2.82 Å", "Pt": "4 Si at 2.44 Å and 6 Ir at 2.82 Å", "Si": "4 Ir at 2.44 Å and 4 Pt at 2.44 Å"}, "shortest_distances_of_other_pairs_Å": {"Ir–Ir": 3.99, "Pt–Pt": 3.99, "Si–Si": 3.99}, "lowest_mixture_of_other_formulas": [{"formula": "Pt2Si", "space_group": "I4/mmm", "share_of_atoms": 0.5, "formation_energy_eV_per_atom": -0.769, "structure_is_from": "the Materials Project"}, {"formula": "Ir3Si2", "space_group": "P-3m1", "share_of_atoms": 0.417, "formation_energy_eV_per_atom": -0.68, "structure_is_by_analogy": true}, {"formula": "Ir", "share_of_atoms": 0.083}], "energy_above_that_mixture_meV_per_atom": -68}, "notes_on_the_results": {"notes": ["The relaxed crystal is itself among the listed phases, one from OQMD.", "No lower state came from starting with parallel spins."]}, "run_times": {"relaxation_and_ground_state": ["The learned potential PET-MAD, first guess at the structure, which DFT may not use (3 atoms): 16 s on 4 vCPUs (AMD EPYC).", "Our DFT code, r²SCAN single point, 4 runs (3 atoms): from 4 s (9×9×9 k-mesh, light settings) to 7 s (9×9×9 k-mesh, spin-polarised, light settings) on 4 vCPUs (AMD EPYC), summing to 22 s.", "Our DFT code, r²SCAN relaxation, 2 runs (3 atoms): 7 s (1,024 k-points, 3 steps) and 11 s (17×17×17 k-mesh, 4 steps) on 4 vCPUs (AMD EPYC).", "Our DFT code, r²SCAN single point with band energies (3 atoms, 1,024 k-points, bands at 177 k-points): 7 s on 4 vCPUs (AMD EPYC).", "Our DFT code, r²SCAN single point with density of states (3 atoms, 15×15×15 k-mesh): 11 s on 4 vCPUs (AMD EPYC).", "Our DFT code, r²SCAN+SOC single point with density of states (3 atoms, 15×15×15 k-mesh): 11 s on 16 vCPUs (AMD EPYC).", "Together these used 7.9 vCPU-minutes."]}}